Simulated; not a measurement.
{"formula": "Ba2ZrS4", "space_group": "I4/mmm", "property": "relaxed structure and ground state", "method": {"name": "PBE0", "program": "dft", "in_general": "The crystal is relaxed with density functional theory in a plane-wave PAW code, using PBE0, a hybrid functional with a quarter of exact exchange, with spin. DFT starts from a learned potential's guess (PET-MAD or PET-OMat) where that lies near the starting structure, and from the starting structure too where the guess goes far. A few collinear magnetic orders are tried wherever a moment survives, and the relaxation keeps the starting symmetry unless such an order lowers it. All this is at 0 K, for perfectly ordered crystals, without zero-point energy, spin–orbit coupling, a Hubbard U or long-range dispersion forces. Here r²SCAN relaxes each crystal first and searches its magnetic orders. PBE0 then relaxes it again on a coarser k-mesh, and its energy is corrected to the usual mesh by the change that r²SCAN shows between the two. In HSE06, where we tested it, that leaves an error of about 2 meV per atom in an insulator, and up to 20 in a metal. Where both functionals give a crystal no moments and a gap of over 0.15 eV, and r²SCAN shows that the coarser mesh displaces its structure, that is corrected in the same way.", "caveats": ["Here k is in the reciprocal axes of the conventional cell. PBE0 is meant for wide gaps. In our tests, those that it put under 5 eV were 0.5 eV too wide on average, though ZnO's and AgCl's were a little too narrow."]}, "values": {"volume_Å3_per_atom": 27.8, "density_g_per_cm3": 4.22, "formation_energy_eV_per_atom": -2.153, "band_gap_eV": 2.04, "least_direct_gap_eV": 2.22, "magnetic_order": "none"}, "structure": {"cell": {"a": 4.971, "c": 15.75}, "sites": [["Ba", "4e", 0, 0, 0.3583], ["Zr", "2a", 0, 0, 0], ["S", "4c", 0, 0.5, 0], ["S", "4e", 0, 0, 0.1629]], "relaxed_in": "PBE0", "starting_structure": "a calculated one from the Materials Project", "before_relaxation": {"space_group": "I4/mmm", "cell": {"a": 4.989, "c": 15.881}, "sites": [["Ba", "4e", 0, 0, 0.3582], ["Zr", "2a", 0, 0, 0], ["S", "4c", 0, 0.5, 0], ["S", "4e", 0, 0, 0.1627]]}}, "notes_on_the_results": {"notes": ["Relaxed Ba₂ZrS₄: space group I4/mmm, 7 atoms in the primitive cell, 27.80 Å³ per atom, 4.22 g/cm³", "Neighbours: Ba has 9 S (1 at 3.08, 4 at 3.34 and 4 at 3.53 Å). Zr has 6 S (4 at 2.49 and 2 at 2.57 Å) [ZrS₆ octahedron]. S1 has 2 Zr at 2.49 Å (180° apart) and 4 Ba at 3.34 Å. S2 has 1 Zr at 2.57 Å and 5 Ba (1 at 3.08 and 4 at 3.53 Å).", "Formation energy: −2.153 eV per atom, from bcc Ba (space group Im-3m), hcp Zr (space group P6_3/mmc) and orthorhombic S₈ (space group Fddd).", "Magnetism: no moments.", "r²SCAN had relaxed the crystal to 28.05 Å³ per atom.", "Band gap (PBE0): 2.04 eV, indirect, from the zone-boundary point k = (0.5, 0.5, 0) to Γ. The least direct gap is 2.22 eV, at Γ. On this structure r²SCAN's gap is 0.92 eV, and its least direct gap is 1.08 eV. Here k is in the reciprocal axes of the conventional cell. PBE0 is meant for wide gaps. In our tests, those that it put under 5 eV were 0.5 eV too wide on average, though ZnO's and AgCl's were a little too narrow."]}, "run_times": {"this_calculation": ["r²SCAN single point, 5 runs (7 atoms): from 5 s (75 k-points, spin-polarised) to 7 s (256 k-points) on 4 vCPUs (AMD EPYC), summing to 28 s.", "r²SCAN relaxation (7 atoms, 100 k-points, 5 steps): 7 s on 4 vCPUs (AMD EPYC).", "PBE0 relaxation (7 atoms, 75 k-points, 5 steps): 21 s on 16 vCPUs (AMD EPYC).", "r²SCAN single point with band energies, 2 runs (7 atoms, 147 k-points): 5 s (bands at 7 k-points) and 13 s (bands at 65 k-points) on 4 vCPUs.", "PBE0 single point (7 atoms, 72 k-points): 7 s on 16 vCPUs (AMD EPYC).", "PBE0 single point with band energies (7 atoms, 72 k-points, bands at 1 k-point): 20 s on 16 vCPUs (AMD EPYC).", "Together these used 16 vCPU-minutes."]}}